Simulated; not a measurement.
{"formula": "GaAl(BO3)2", "space_group": "R-3", "property": "Seebeck coefficient against doping and temperature", "of": {"carriers": "holes"}, "method": {"name": "Boltzmann equation at a constant relaxation time, on r²SCAN's bands with spin–orbit coupling", "program": "The DFT code and BoltzTraP2 26.3.1", "known_error": "In our only tests with gaps over 1 eV in r²SCAN, on three oxides and TiCoSb, whose gaps reach 2.2 eV, it fell short of all 14 measured coefficients, typically by a third."}, "notes": ["BoltzTraP2 interpolated the bands from 190 k-points that symmetry leaves distinct, and misses further points near the edges by about 1 meV.", "Each mass is that of one parabolic band with as many holes and the same conductivity or Seebeck coefficient.", "The values without an axis are for grains of all orientations side by side.", "While one sign of carrier conducts, the coefficient depends on how the relaxation time changes with energy, and not on its length. The second set of values has scattering in proportion to the density of states, which in doped crystals missed measurements by more, nearly always falling short, and sometimes had the wrong sign.", "Doping only moves the Fermi level in the static crystal's bands, which is crude at 10²¹ per cm³. Phonon drag and polarons are left out, and whether the crystal can be so doped or so heated isn't calculated.", "The remaining notes are on the crystal's structure and ground state.", "The gap in r²SCAN is typically 20 to 30% too narrow, by our tests."], "caution": "Some of these results are doubtful; see the notes after them.", "values": {"net_doping_per_cm3": [1e+18, 1e+19, 1e+20, 1e+21], "seebeck_coefficient_microvolt_per_K": {"300 K": [694, 496, 302, 141], "600 K": [813, 615, 418, 231], "900 K": [870, 672, 474, 280]}, "seebeck_coefficient_with_scattering_by_density_of_states_microvolt_per_K": {"300 K": [614, 417, 226, 59], "600 K": [721, 523, 326, 142], "900 K": [791, 593, 396, 206]}, "seebeck_coefficient_by_axis_microvolt_per_K": {"a": {"300 K": [686, 489, 294, 131], "600 K": [801, 603, 406, 220], "900 K": [860, 662, 464, 270]}, "c": {"300 K": [712, 514, 321, 164], "600 K": [837, 638, 441, 252], "900 K": [888, 690, 492, 296]}}, "conductivity_over_relaxation_time_1e18_per_ohm_m_s": {"300 K": [0.013, 0.13, 1.3, 12], "600 K": [0.01, 0.1, 1.0, 9.6], "900 K": [0.0083, 0.083, 0.82, 7.9]}, "conductivity_over_relaxation_time_by_axis_1e18_per_ohm_m_s": {"a": {"300 K": [0.014, 0.14, 1.4, 13], "600 K": [0.01, 0.1, 1.0, 9.3], "900 K": [0.0078, 0.078, 0.78, 7.4]}, "c": {"300 K": [0.011, 0.11, 1.1, 11], "600 K": [0.01, 0.1, 1.0, 10], "900 K": [0.0091, 0.091, 0.91, 8.9]}}, "fermi_level_below_the_valence_band_top_eV": {"300 K": [-0.14, -0.08, -0.01, 0.07], "600 K": [-0.35, -0.23, -0.11, 0.02], "900 K": [-0.59, -0.41, -0.23, -0.05]}, "conductivity_mass_in_electron_masses": {"300 K": [2.1, 2.1, 2.1, 2.3], "600 K": [2.7, 2.7, 2.8, 2.9], "900 K": [3.4, 3.4, 3.4, 3.6]}, "seebeck_mass_in_electron_masses": {"300 K": [4.7, 4.7, 4.8, 5.6], "600 K": [5.9, 5.9, 6.0, 6.3], "900 K": [6.2, 6.2, 6.2, 6.2]}, "highest_power_factor_over_relaxation_time_1e10_W_per_m_K2_s": {"300 K": 24, "600 K": 51, "900 K": 62}, "doping_at_that_power_factor_per_cm3": {"300 K": 1e+21, "600 K": 1e+21, "900 K": 1e+21}, "seebeck_coefficient_at_that_power_factor_microvolt_per_K": {"300 K": 141, "600 K": 231, "900 K": 280}, "gap_of_these_bands_eV": 5.85}, "structure": {"cell": {"a": 4.519, "c": 13.97}, "sites": [["Ga", "3a", 0, 0, 0], ["Al", "3b", 0, 0, 0.5], ["B", "6c", 0, 0, 0.2482], ["O", "18f", 0.0094, 0.3092, 0.2482]], "relaxed_in": "r²SCAN", "starting_structure": "a calculated one from the Alexandria database"}, "ground_state": {"method": "r²SCAN", "program": "dft", "energy_above_hull_meV_per_atom": 0, "magnetic_order": "none"}, "notes_on_the_results": {"notes": ["The bands have a gap of 5.85 eV, against a gap of 5.86 eV without spin–orbit coupling.", "Within 0.3 eV of their top, the valence bands have maxima at Γ (one valley, shared by 2 bands) and at a point near k = (0.35, 0.22, 0.42) (6 valleys, 0.26 eV lower). Here k is in the reciprocal axes of the conventional cell. Valleys with a barrier of under 15 meV between them count as one.", "The highest power factor is sought among the dopings of 10¹⁷ to 10²¹ per cm³ that give the coefficient the carriers' own sign, and leave the Fermi level within 0.5 eV of the gap. At 300, 600 and 900 K it is still rising at one of those limits."]}, "run_times": {"this_property": ["r²SCAN+SOC single point with band energies, 3 runs (10 atoms, 100 k-points): from 5 s (bands at 25 k-points) to 14 s (bands at 115 k-points) on 16 vCPUs (AMD EPYC), summing to 28 s.", "BoltzTraP2, band interpolation and Boltzmann transport (10 atoms, 6 bands, 190 irreducible k-points): 8 s on 4 vCPUs (AMD EPYC).", "BoltzTraP2, band interpolation and search for valleys (10 atoms, 6 bands, 190 irreducible k-points): 3 s on 4 vCPUs (AMD EPYC).", "Together these used 8.2 vCPU-minutes."]}}